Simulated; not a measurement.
{"formula": "CsMgH3", "space_group": "R-3m", "property": "point defect", "of": {"defect": "Al on Mg's site", "site": ["Mg", "3b", 0, 0, 0.5]}, "method": {"name": "DD-RSH-CAM supercell at one k-point, with the atoms held where r²SCAN left them after a search in PBEsol, and corrected for its size", "program": "VASP 6.6.1, with our DFT code for the band gap and the permittivities, and pydefect 0.10.1 for the correction", "known_error": "Seventeen donors' levels were 0.19 eV from measured ones on average, but the six deeper than 0.1 eV were 0.4 off and the worst 1.7."}, "notes": ["VASP then ran DD-RSH-CAM on four of the defect's structures and on the perfect cell, with the atoms held. Those are the states that were stable in r²SCAN or might become so, and the hybrid hasn't tested any other charge. The valence-band top is the perfect cell's highest level, moved by r²SCAN's step from its k-point to the true top, and the gap of 5.0 eV is DD-RSH-CAM's by our DFT code. DD-RSH-CAM's share of exact exchange falls from 100% at short range to 30% at long range, which is the inverse of the crystal's electronic permittivity, and is half way between at 0.4 Å.", "Only the nearest neighbours are listed, so longer bonds may be left out.", "The remaining notes are on the crystal's structure and ground state.", "The measured crystal that matches it was made under high pressure, and may be only metastable at normal pressure.", "The gap in r²SCAN is typically 20 to 30% too narrow, by our tests."], "caution": "Some of these results are doubtful; see the notes after them.", "structure": {"cell": {"a": 6.232, "c": 22.249}, "sites": [["Cs", "3a", 0, 0, 0], ["Cs", "6c", 0, 0, 0.2132], ["Mg", "3b", 0, 0, 0.5], ["Mg", "6c", 0, 0, 0.3791], ["H", "9e", 0.5, 0, 0], ["H", "18h", 0.1362, 0.8638, 0.5591]], "relaxed_in": "r²SCAN", "starting_structure": "a measured one, of the deuterated compound, from the Crystallography Open Database"}, "values": {"host_band_gap_eV": 5.01, "stable_charges": [1, 0, -1], "further_charges_may_be_stable": true, "transition_levels": [{"charges": "+1/0", "above_valence_band_eV": 4.58, "below_conduction_band_eV": 0.43}, {"charges": "0/-1", "above_valence_band_eV": 4.99, "below_conduction_band_eV": 0.02}]}, "ground_state": {"method": "r²SCAN", "program": "our DFT code", "energy_above_hull_meV_per_atom": 0, "magnetic_order": "none"}, "notes_on_the_results": {"notes": ["Charges from +1 to −1 were calculated, in a supercell of 60 atoms whose images lie 10.3 Å apart. There, at one mean-value k-point, away from Γ, VASP relaxed eleven defect structures with PBEsol, and then, with r²SCAN, the best at each charge that the defect held. A relaxation stops, often at its first step in the second functional, once it is predicted to gain under 4 meV more in the first or 8 meV in the second, and that gain is counted. One that runs out of steps may have up to 50 meV left. The size correction (after Kumagai and Oba) uses a static permittivity of 7.9. Of two sites it is on the one that is lowest at a charge of +1, by 0.42 eV in PBEsol. Its other charges were started only there, and on another site its levels may differ.", "As the Fermi level rises through the gap, the defect's charge goes from +1 to 0, then −1. (+1/0) lies 4.58 eV above the valence-band top and 0.43 eV below the conduction-band bottom. (0/−1) lies 4.99 eV above the valence-band top and 0.02 eV below the conduction-band bottom.", "Counting from the valence-band top, the study from r²SCAN's energies, in HSE06's gap of 3.7 eV, has (+1/0) at 3.37 eV. That puts (+1/0) 0.31 eV below HSE06's conduction-band bottom. That study's energy at a charge of 0 isn't plain r²SCAN's, whose self-interaction tends to spread a carrier. The trapped electron's energy is taken from its orbital, as calculated in the same structure without that carrier. Not all of that study's levels are settled.", "At a charge of +1, it has 6 H at 1.76 Å, where Mg had 6 H at 1.97 Å. At a charge of 0, with one unpaired electron and 61% of the atoms' spin on one Al and two Mg, it has 6 H at 1.79 Å, where Mg had 6 H at 1.97 Å. At a charge of −1, it has 6 H at 1.83 to 1.86 Å, where Mg had 6 H at 1.97 Å.", "With self-interaction taken out, the study in r²SCAN traps an electron 0.31 eV from the conduction-band bottom, at a charge of 0. Methods can differ by half an eV or more on such a carrier, even on one structure.", "No starting structure put a second electron into the first one's distortion, so a state with two may lie lower than any here, which would deepen its level or add one.", "The level (0/−1) lies so near the conduction-band bottom that the charge −1 may not be stable.", "Another form of this crystal is 3 meV per atom lower, so this one may be unstable to a distortion that this supercell can't hold."]}, "run_times": {"this_property": ["Our DFT code, r²SCAN DFPT permittivity and Born charges with their ground state (15 atoms, 49 k-points, further k-points of its own for the field's response): 11 s on 16 vCPUs (AMD EPYC).", "Our DFT code, RPA@r²SCAN dielectric matrix at one q-point with its ground state (15 atoms, 4 k-points, 1,041 empty bands, 150 eV screening cutoff): 10 s on 16 vCPUs (AMD EPYC).", "Our DFT code, DD-RSH-CAM single point (15 atoms, 25 k-points): 12 s on 16 vCPUs (AMD EPYC).", "Our DFT code, DD-RSH-CAM's screened stand-in single point with band energies (15 atoms, 25 k-points, bands at 2 k-points): 40 s on 16 vCPUs (Intel Xeon).", "Our DFT code, r²SCAN single point (15 atoms, 49 k-points): 6 s on 4 vCPUs (Intel Xeon).", "Our DFT code, HSE06 single point with band energies (15 atoms, 25 k-points, bands at 2 k-points): 21 s on 16 vCPUs (AMD EPYC).", "Our DFT code, r²SCAN single point with band energies (15 atoms, 108 k-points, bands at 4 k-points): 10 s on 4 vCPUs (Intel Xeon).", "Our DFT code, r²SCAN DFPT Γ-point phonons, permittivity and Born charges with their ground state (15 atoms, 49 k-points, further k-points of its own for the field's response): 17 s on 16 vCPUs (AMD EPYC).", "pydefect, finite-size charge corrections, 16 runs: 2 to 4 s each on 4 vCPUs, summing to 45 s.", "Its runs, timed or not, include those on the perfect crystal, and the semilocal search for the defect's structures."]}}